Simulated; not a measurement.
{"formula": "C10H12Br2CuN4O2", "space_group": "P-1", "property": "lattice thermal conductivity", "of": {"temperature_K": 600}, "method": {"name": "the phonons' Boltzmann equation with three-phonon, four-phonon and isotope scattering but none by spins, and wave-like tunnelling between branches, on forces from r²SCAN+rVV10", "program": "The DFT code, phono3py 4.13 and FourPhonon 1.3, with our own scripts for the force constants", "known_error": "In our tests near 300 K, some in PBEsol, crystals that were too anharmonic for this method or had imaginary modes came out at 0.3 to 4 times the measured value."}, "notes": ["The forces are those of the antiferromagnetic state that was calculated, at 0 K. Heat that the spins carry is left out, and so is their scattering of phonons. That scattering would lower the lattice's part, above all where the spins are disordered. In our test at 300 K, MnF₂, MnO and MnTe, and NiO and Fe₂O₃ with a U, came out at 0.7 to 1.4 times their measured conductivities, but Cr₂O₃ at 3.4 times.", "An element's sites are numbered in the order in which the structure lists them.", "Wavevectors q are in the reciprocal axes of the conventional cell.", "The remaining notes are on the crystal's structure and ground state.", "r²SCAN binds monovalent Cu in halides too weakly against divalent Cu and the metal, by 0.3 to 0.5 eV for each Cu atom in our tests against measurement. So it makes the real CuCl, CuBr and CuI unstable, and halides with less Cu too stable.", "Without a U, the gap in r²SCAN+rVV10 of a compound with moments on an open d shell can be several times too narrow.", "r²SCAN+rVV10 can choose the wrong magnetic order, or give one to a crystal that really has none."], "caution": "Some of these results are doubtful; see the notes after them.", "structure": {"cell": {"a": 3.866, "b": 7.376, "c": 11.442, "alpha": 88.67, "beta": 88.05, "gamma": 81.06}, "sites": [["Cu", "1a", 0, 0, 0], ["C", "2i", 0.0138, 0.4327, 0.7501], ["C", "2i", 0.0396, 0.3295, 0.8526], ["C", "2i", 0.1347, 0.9085, 0.244], ["C", "2i", 0.1709, 0.7972, 0.3454], ["C", "2i", 0.309, 0.762, 0.5447], ["O", "2i", 0.2887, 0.8709, 0.4386], ["N", "2i", 0.0333, 0.843, 0.146], ["N", "2i", 0.0927, 0.6287, 0.3496], ["H", "2i", 0.0814, 0.57, 0.7495], ["H", "2i", 0.0562, 0.7198, 0.5663], ["H", "2i", 0.1229, 0.3812, 0.9329], ["H", "2i", 0.1922, 0.0475, 0.2425], ["H", "2i", 0.3813, 0.8511, 0.611], ["H", "2i", 0.5074, 0.6404, 0.5351], ["Br", "2i", 0.4342, 0.7737, 0.9038]], "relaxed_in": "r²SCAN+rVV10", "starting_structure": "a measured one from the Crystallography Open Database"}, "values": {"conductivity_W_per_m_K": null}, "ground_state": {"method": "r²SCAN+rVV10", "program": "dft", "energy_above_hull_meV_per_atom": 281, "magnetic_order": "antiferromagnetic"}, "notes_on_the_results": {"notes": ["The conductivity isn't settled, since the calculation gives its phonons a mean width of 53.2% of their frequencies, counting none as over 100%, which is too wide for the method, whose limit is 8%. That width may be the method's error, since the crystal has stiff bonds, with phonons up to 3216 cm⁻¹, and where such bonds swing, as in a molecular ion, this method can overstate four-phonon scattering. Without four-phonon scattering, whose calculated rates are unsure once they are so high, the mean width would be 5.5%. The fitted force constants give no imaginary phonon.", "Much of the heat would pass by tunnelling between modes, which this method overestimates in a crystal of weakly bound layers, chains or molecules. The solution itself came to 3.29 W/(m K), as a mean over directions. That and the figures below may be far off, and count as no values. In our tests, crystals that were too anharmonic mostly came out at 0.4 to 0.9 times their measured conductivities, but CuI at 4 times. The force constants were fitted to the forces in 70 randomly displaced supercells, with Born charges found by perturbation theory with PBEsol+U, on the crystal as relaxed in that, with a U of 7 eV on Cu.", "By direction, the solution came to 2.86 W/(m K) along a, 4.55 along b and 2.79 along c, and its principal values are 2.29, 2.48 and 5.11. The lowest lies 42° from the normal to b and c. The lowest isn't settled, since much of it is tunnelling between modes, which this method overestimates across weakly bound layers or chains. The middle principal value, 2.48, may be too high, since 98% of it is tunnelling between modes, which this method overestimates across weakly bound chains or molecules.", "The heat capacity is 2.55 MJ/(m³ K). In displacements as large as classical thermal motion's, the cubic forces are 18% of the harmonic ones. The strongest bonds set that figure, which says little of a loosely held atom. Over all the modes, most of which carry little heat, the phonons' widths are on average 53.2% of their frequencies, and would be 5.5% without four-phonon scattering. Four-phonon collisions make 75% of the scattering of those that carry the heat.", "Half of the heat is carried by phonons below 26 cm⁻¹, and nine tenths below 98, in a spectrum that reaches 3216 and whose widest gap runs from 1620 to 3038. Half is carried by free paths of over 0.71 nm, in modes that hold 0.39% of the heat capacity. Half is carried by phonons that are faster than 1.6 km/s, and half by those that live longer than 0.45 ps. These medians follow whichever modes still carry the heat, so more scattering can raise them.", "By frequency, in steps of 20 cm⁻¹ from zero, the shares of the heat are 15, 52, 14, 6, 3, 2, 1, 0 and 1%, with 5% above 180. By branch, counted from the lowest at each wavevector, the first 6 carry 18, 37, 14, 10, 4 and 3%, and the other 87 together 15%.", "These are the 8 modes with the largest shares of the heat on this mesh of 165 wavevectors, each with its number of equivalent wavevectors, its frequency, speed and lifetime, and their joint share: branch 2 at q = (0, 0, 1/3), ×2, 22 cm⁻¹, 2.6 km/s, 1.4 ps, 9.4%; branch 3 at q = (1/11, 0, 0), ×2, 22 cm⁻¹, 2.6 km/s, 1.2 ps, 5.7%; branch 2 at q = (1/11, 0, 0), ×2, 12 cm⁻¹, 1.6 km/s, 3.1 ps, 5.3%; branch 2 at q = (1/11, 0, −1/3), ×2, 25 cm⁻¹, 2.0 km/s, 1.1 ps, 3.6%; branch 4 at q = (0, 0, 1/3), ×2, 35 cm⁻¹, 2.6 km/s, 0.47 ps, 3.2%; branch 1 at q = (1/11, 0, 0), ×2, 11 cm⁻¹, 2.0 km/s, 1.1 ps, 3.1%; branch 1 at q = (1/11, 1/5, 0), ×2, 17 cm⁻¹, 1.6 km/s, 1.4 ps, 2.8%; branch 2 at q = (1/11, 1/5, 0), ×2, 25 cm⁻¹, 2.4 km/s, 0.62 ps, 2.7%. The modes nearest Γ also stand for the longer waves that the mesh misses, so their shares, and those of the lowest frequencies, depend on the mesh. The four-phonon rates are sampled at random, so the lifetime and share of a mode that is scattered mostly that way can be far off.", "It would be 6% higher without four-phonon scattering, the same with one isotope of each element, and the same by relaxation times, which treat every collision as resisting the flow. Tunnelling between modes gives 99% of it, or 3.3 W/(m K), which is left out of the shares of the heat above. In grains of 100 nm, whose walls scatter every phonon, it is 3.29 W/(m K), or 100% as much. That includes 3.3 W/(m K) of tunnelling, which was calculated again with the walls' scattering added to the modes' widths. Of the heat in those grains, tunnelling aside, half is carried below 27 cm⁻¹ and nine tenths below 98, and the lowest three branches carry 68%. Tunnelling isn't calculated again for the mean values without four-phonon scattering and with one isotope of each element, but is held at 3.3 W/(m K).", "By the fitted force constants, the lowest optical mode at Γ is 37 cm⁻¹, with 30% of its kinetic energy on C (22% on C5), 28% on Cu, 14% on O, 11% on Br and 10% on N; and the lowest mode of the waves that double the cell, at q = (0, 0, 1/2), is 14 cm⁻¹, moving the atoms mostly along a, with 45% of its kinetic energy on Br, 25% on Cu, 17% on C and 10% on N. Under 40 cm⁻¹ the fit can be off by tens of cm⁻¹, and can hide a weak instability. A mode can be low because its atoms are heavy, so these shares needn't show which atom is held most loosely.", "At 600 K its phonons are strongly damped. Heat then also shifts their frequencies, which is left out, and can change the value by a third or more. The widths and the four-phonon share may be too high, and the conductivity too low, since the crystal has stiff bonds, with phonons up to 3216 cm⁻¹, and where such bonds swing, as in a molecular ion, this method can overstate four-phonon scattering. Hydrogen's zero-point motion is large, and its effect on the force constants is left out. In our test, r²SCAN gave LiH 1.5 times its measured conductivity, and NaH 3 times a pressed pellet's.", "In its harmonic spectrum, by frozen waves, a mode at Γ or on the zone's boundary is too soft, beside the calculation's noise, to be sure of its frequency or that it's real."]}, "run_times": {"this_property": ["Drawing of randomly displaced supercells: 12 s on 4 vCPUs (AMD EPYC).", "r²SCAN+rVV10 single point, 74 runs (spin-polarised): from 22 s (248 atoms, 2 k-points) to 4.2 min (310 atoms, 3 k-points) on 16 vCPUs, summing to 83 min.", "PBEsol+U single point, 2 runs (62 atoms, 18 k-points, spin-polarised): 13 to 18 s each on 16 vCPUs (Intel Xeon).", "PBEsol+U search for the lowest filling of the orbitals (62 atoms, 4 k-points, spin-polarised, light settings): 9 s on 4 vCPUs (AMD EPYC).", "PBEsol+U relaxation, 3 runs (62 atoms, spin-polarised): from 21 s (32 k-points, 2 steps) to 79 s (32 k-points, 18 steps) on 16 vCPUs (AMD EPYC), summing to 2.2 min.", "PBEsol+U single point with band energies, 2 runs (62 atoms, 60 k-points, spin-polarised): 35 s (bands at 38 k-points) and 45 s (bands at 65 k-points) on 16 vCPUs (AMD EPYC).", "PBEsol+U DFPT permittivity and Born charges with their ground state (62 atoms, 48 k-points, further k-points of its own for the field's response, spin-polarised): 4.0 min on 16 vCPUs (AMD EPYC).", "phono3py and FourPhonon, phonon Boltzmann transport with three-phonon scattering and randomly sampled four-phonon processes, after a fit of force constants to given forces (31 atoms, 165 three-phonon q-points): 24 min on 32 vCPUs (Intel Xeon).", "Together these used 37 vCPU-hours."]}}